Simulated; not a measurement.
{"formula": "Y2Mo4O15", "space_group": "P2_1/c", "property": "barrier to an ion's migration", "of": {"ion": "Y", "charge": 3, "mechanism": "vacancy", "path": "the easiest that leads in all three directions"}, "method": {"name": "r²SCAN in a supercell, on paths from nudged elastic bands in the learned potential PET-MAD", "program": "The DFT code, with UPET 0.3.1 and ASE 3.30 for the paths", "known_error": ""}, "notes": ["The barrier is the least energy, above the lowest form of one isolated vacancy, at which the hops that were found join into one network in three directions. The energy to make the vacancy, its binding to other defects, and zero-point motion are left out.", "The supercell has 84 atoms and repeats every 11.0 Å, with the crystal's lattice held. The vacancy is made by removing Y³⁺, against a uniform background charge, so no polaron goes with it. A real vacancy may take a lower charge than that.", "The potential's own figures and the size corrections come from structures that the learned potential PET-MAD relaxed and DFT didn't. The potential was trained on r²SCAN, and has no notion of charge.", "Each energy has its own size correction, for the strain between the defect and its periodic copies, which the potential finds in a cell of 252 atoms. By a sum over point charges, the charge's interaction with its copies makes the barrier too high by about 3.8 eV divided by the static permittivity, which wasn't calculated.", "The limiting hop is that of DFT's path, and needn't be the one that sets the potential's own barrier.", "The search follows a limited number of forms and hops, and can miss a lower path.", "Fixed settings of the search for hops, unless a run says otherwise: BFGS relaxes the defect's forms to 0.015 eV/Å or for 150 steps, whichever comes first. Each hop is first relaxed halfway along, in up to 5 of the roomiest ways past the atoms in between. Only hops that may bear on a barrier, and a few more, get a band, by one of those ways. Another way gets one only if its middle lies below that band's top, so a lower way can be missed. A band starts with 5 to 9 images between its ends, and has springs of 1 eV/Å² and the improved tangent. FIRE moves it to 0.3 eV/Å or for 25 steps, and then, with its top image climbing and looser limits for the others, to 0.04 eV/Å or for 80 steps. A band that passes a resting place is split there. A top image that hasn't settled is then moved on its own, by BFGS. A hop is given up if its ends relax to other places, if over 0.12 eV/Å is left on its top image, or if an atom jumps over 2.2 Å between images. In a larger cell BFGS relaxes each form and saddle to 0.01 eV/Å or for 110 steps, with a saddle kept from moving along its unstable mode, or along its band if none is found. It counts as lost there if its fastest atom's distance to one of its 4 nearest neighbours changes by over 0.3 Å. Any band still running 120 minutes into the search is stopped, and so is any relaxation at 180 minutes.", "Fixed settings of the denser bands in PET-MAD: up to 12 hops that still have no saddle, and may decide the easiest path or the barrier that was asked for, get such bands from two starts, and keep the lower. Those have 7 to 35 images between their ends, whatever number the run has set, and springs of 5 eV/Å². FIRE moves them whole for up to 250 steps, and only then do their top images climb, by BFGS. They are given up 220 minutes into the search, and in this potential the search's other two limits on time are 180 minutes longer than usual.", "Fixed settings of DFT's correction of a hop: it takes up to 10 quasi-Newton steps, which start from the potential's force constants and move no atom over 0.2 Å. They end once the next is predicted to change the energy by under 0.02 eV, or 0.06 after the last that is allowed, and that change is added. A saddle whose first forces reach 0.15 eV/Å (rms) is also tested by a step off it, if any step is left.", "The remaining notes are on the crystal's structure and ground state.", "In a wide-gap oxide of Ti, V, Nb, Ta, Mo or W, the gap in r²SCAN is typically 0 to 15% below the measured edge of absorption, by our tests."], "caution": "Some of these results are doubtful; see the notes after them.", "values": {"barrier_in_all_three_directions_eV": 2.45, "hops_calculated_in_DFT": [{"between": "two Y sites", "length_Å": 5.8, "saddle_above_the_lowest_form_eV": 2.39}, {"between": "two Y sites", "length_Å": 5.55, "saddle_above_the_lowest_form_eV": 2.45}], "neighbours_of_the_moving_ion": {"at_the_limiting_saddle": "6 O at 2.19 to 2.45 Å, 1 more O at 2.79 Å and 3 Mo at 3.04 to 3.42 Å", "nearest_other_atom_there": "O at 3.22 Å", "nearest_O_when_it_is_on_its_lattice_site": "7 at 2.26 to 2.36 Å"}, "size_correction_in_the_barrier_eV": -0.41, "by_the_learned_potential_alone": {"barrier_in_all_three_directions_eV": 2.53, "energies_along_the_limiting_hop_without_size_correction_eV": [0.01, 0.17, 1.12, 2.28, 2.21, 2.33, 2.59, 2.8, 1.49, 0.2, 0.02], "limiting_hop_bows_by_Å": 0.2}}, "structure": {"cell": {"a": 6.818, "b": 9.605, "c": 10.587, "beta": 105.27}, "sites": [["Y", "4e", 0.2892, 0.0231, 0.7246], ["Mo", "4e", 0.1196, 0.0962, 0.1551], ["Mo", "4e", 0.4195, 0.7435, 0.9893], ["O", "2a", 0, 0, 0], ["O", "4e", 0.0523, 0.0292, 0.2914], ["O", "4e", 0.1108, 0.2227, 0.6461], ["O", "4e", 0.2557, 0.6352, 0.3843], ["O", "4e", 0.2814, 0.6529, 0.0821], ["O", "4e", 0.3767, 0.0567, 0.1812], ["O", "4e", 0.3802, 0.168, 0.9006], ["O", "4e", 0.4791, 0.1266, 0.6039]], "relaxed_in": "r²SCAN", "starting_structure": "a measured one from the Crystallography Open Database"}, "ground_state": {"method": "r²SCAN", "program": "dft", "energy_above_hull_meV_per_atom": 0, "magnetic_order": "none"}, "notes_on_the_results": {"notes": ["The barrier in all three directions came out 0.31 eV below that of the easiest path, which can't be so. The two calculations each had a search of their own, and differ in their size corrections or in the hops that they took to DFT, so both are that unsure.", "The path also needs 1 other kind of hop, with a lower saddle, which this calculation left to the potential.", "In the potential, and before any correction for the cell's size, the limiting hop has a resting place on the way, 0.59 eV below the saddle.", "On the potential's vacancy and saddle, r²SCAN found forces of 0.17 eV/Å (rms). Relaxing them in r²SCAN moved atoms by up to 0.11 Å. That took 1 step for the vacancy and 1 step for the saddle.", "Of 9 candidate hops, the potential has a finished band for 6. With no correction for the cell's size, it has the limiting hop's top at 2.80 eV. The lowest hops that this calculation left to the potential are one of 5.34 Å, with its top at 1.28 eV; one of 6.19 Å, at 3.74 eV; one of 6.33 Å, at 3.74 eV. Those with no finished band include one of 6.82 Å along a, whose roughly relaxed middle lies at 3.93 eV.", "The easiest path takes 2.76 eV without a size correction, by a calculation that rests partly on structures which only the potential relaxed.", "In the supercell the potential has 2.90 eV for the saddle that limits its own easiest path, and on the same structures, with no atom moved, a second potential, PET-OMat, has 2.50 eV."]}, "run_times": {"this_property": ["The learned potential PET-MAD, relaxations and nudged elastic bands for a vacancy's hops, then single points of the smaller cell in PET-OMat (83 atoms, at least 6 paths, minima and saddles relaxed again with 251 atoms): 2.8 h on 16 vCPUs (AMD EPYC).", "The learned potential PET-MAD, finite-difference Hessian to precondition DFT's steps, 3 runs (83 atoms): 88 to 99 s each on 4 vCPUs (AMD EPYC), summing to 4.7 min.", "r²SCAN single point, 7 runs (83 atoms, 1 k-point, charged cell): 21 to 24 s each on 4 vCPUs (AMD EPYC), summing to 2.5 min.", "Together these used 46 vCPU-hours."]}}